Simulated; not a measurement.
{"formula": "InSnF3", "space_group": "Cm", "property": "Mössbauer parameters", "of": {"nucleus": "119Sn"}, "method": {"name": "r²SCAN+rVV10", "program": "dft", "known_error": "In our tests its isomer shifts missed 27 measured ones by 0.12 mm/s on average, and its splittings were typically a quarter off, and too large for tin(II)."}, "notes": ["The parameters are for atoms at rest. Velocities are for the γ ray of 23.87 keV. The splitting has the sign of eQVzz, for the excited level's tabulated quadrupole moment Q of −132 mb (Stone, IAEA, INDC(NDS)-0833, 2021).", "The isomer shift is against CaSnO₃ or SnO₂, from the density at the nucleus by a straight line that is fitted to the measured shifts of 27 sites. How well it ranks similar crystals hasn't been tested.", "Spin–orbit coupling is left out, which can move the gradients at and beside In and Sn. In our tests it moved some heavy elements' by next to nothing, and Bi's in Bi₂Se₃ by over half.", "The remaining notes are on the crystal's structure and ground state.", "The gap of a halide in r²SCAN+rVV10 is typically 25 to 35% too narrow, by our tests."], "structure": {"cell": {"a": 8.89, "b": 4.154, "c": 6.189, "beta": 122.66}, "sites": [["In", "2a", 0, 0, 0], ["Sn", "2a", 0.4859, 0, 0.4767], ["F", "2a", 0.0701, 0, 0.64], ["F", "2a", 0.5484, 0, 0.8588], ["F", "2a", 0.7519, 0, 0.5947]], "relaxed_in": "r²SCAN+rVV10", "starting_structure": "a calculated one, made by putting other elements into a structure from the Materials Project or the Crystallography Open Database and relaxing it with the learned potential PET-OMat"}, "values": {"sites": {"Sn": {"isomer_shift_mm_per_s": 3.12, "quadrupole_splitting_mm_per_s": 1.79, "Vzz_1e21_V_per_m2": -21.5, "asymmetry": 0.13, "Vzz_axis": "at 44° to its shortest bond (to F)"}}}, "ground_state": {"method": "r²SCAN+rVV10", "program": "dft", "energy_above_hull_meV_per_atom": 97, "magnetic_order": "none"}, "notes_on_the_results": {"notes": ["By Löwdin's projections, Sn's valence shell holds 1.62 s and 1.26 p electrons, of which the p orbital along the axis of Vzz holds 0.57 electrons, and the two across it 0.35 each on average. These counts move charge from anions to cations, so they compare only between sites with like neighbours, and to about 0.03 electron. In our tests such counts followed large changes of a gradient, but not always those of about 10%. In a few test crystals an s electron was worth about +3.6 mm/s of shift, and a p electron −0.4.", "The remaining notes are on the crystal's structure and ground state.", "The crystal's relaxation began in space group P1 with 5 atoms in the primitive cell, and ended within 0.03 Å of the higher symmetry of space group Cm."]}, "run_times": {"this_property": ["r²SCAN+rVV10 single point with electric field gradients (5 atoms, 432 k-points): 28 s on 4 vCPUs (AMD EPYC).", "r²SCAN+rVV10 single point (5 atoms, 432 k-points): 37 s on 4 vCPUs (AMD EPYC).", "Together these used 4.3 vCPU-minutes."]}}